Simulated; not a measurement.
{"material": "amorphous Zr₀.₉Si₀.₁O₁.₇₁N₀.₁₉ on monolayer WS₂", "family": "amorphous insulators on monolayer channels", "design": {"channel": "WS2", "host": "Zr", "guest": "Si", "share": 0.1, "nitrogen": 0.1}, "what": "band alignment of amorphous Zr₀.₉Si₀.₁O₁.₇₁N₀.₁₉ and monolayer WS₂, as the mean of 16 stacks", "method": "A stack is periodic, with one perfect trigonal prismatic sheet of 12 formula units between the two faces of a film of the insulator. The film was melted and quenched alone by the learned potential PET-MAD, with every mass set to 25 u, and four hydrogens on each face, which extra anions balance (two H₂O in an oxide). Restraints kept it within 21 Å, the anions apart, and each hydrogen on an anion near its face. That potential, with D3's dispersion, laid the sheet on the film and set the stack's height. Then r²SCAN+rVV10 relaxed its atoms for up to about eight steps at Γ, and r²SCAN at one other k-point lined up the sheet and the film's middle by the potentials at their atoms. The insulator's edges are medians over 6 cells of the glass alone, which PET-MAD quenched and r²SCAN relaxed. They are from PBE0 with 1/ε∞ of exact exchange, in one snapshot of PET-MAD's zero-point and 300 K vibrations. The sheet is cut from the 2H crystal, as r²SCAN+rVV10 relaxes that. Its edges are the free sheet's in HSE06, each moved as spin–orbit coupling moves r²SCAN's. The code is our DFT code, but for the crystal, the spin–orbit shifts and the glass's ε∞, which are VASP's. The optical permittivity is from r²SCAN in VASP.", "check_against_measurements": {"summary": "This method failed its check, against 20 barriers for holes by photoemission on MoS₂ and WS₂ of one or more layers. A change of insulator was 1.31 eV off (root mean square), where 0.5 was allowed and predicting no change gives 1.28. The values were 1.0 eV off, and the worst, one each of TiO₂ and ZnO, 2.5 eV. Three changes of channel on silica were 0.95 eV off, against 0.57. Six conduction edges by internal photoemission were from 0.4 eV too low to 1.4 eV too high. These figures are from before hydrogen was tethered to the anions in the melt. The channel's gap, which the barrier for electrons subtracts, is unchecked, as are the density, the permittivity and the bonds.", "properties": {}}, "caveats": ["The barriers rest on the dipoles of the film's faces, which the potential and the assumed amount of hydrogen set, and the standard errors leave that out. The potential feels no long-range field, and nothing keeps a film unpolarised. So a stack's barriers are for the film's middle, between faces whose own can differ by 2 eV. An insulator that is grown on a sheet may meet it quite differently, and its screening of the sheet's gap isn't included.", "A stack has a gap if r²SCAN gives it over 0.3 eV at its one k-point. The others are averaged in, and the mean is unsound if they are the majority.", "By our own rule, a cell is partly crystallised if its cations' strongest Bragg peak is over half a perfect crystal's. Glassy ones have 0.15 to 0.4 of it, and some lie between.", "The hybrid's gaps of these glasses can miss those of real films by about 2 eV either way. Silica's is 9.9 eV against a measured 8.9 (Afanas'ev and Stesmans, 2000).", "The quick quench leaves defects in some films, such as molecules of water, or silicon with under four anions."], "against_photoemission": "This very pair wasn't compared. In the check's ZrO₂ on monolayer WS₂, the barrier for holes is 0.57 eV below one group's measured value. Nitrogen moves the valence edge, and this design may miss by another amount.", "percent_of_stacks_with_a_gap": 100.0, "channel_gap_ev": 2.09, "values": {"electron_barrier_ev": 1.427, "hole_barrier_ev": 1.63, "insulator_gap_ev": 5.148, "density_g_cm3": 4.886, "optical_permittivity": 4.441}, "standard_errors_of_sampling": {"electron_barrier_ev": 0.074, "hole_barrier_ev": 0.098, "insulator_gap_ev": 0.096, "density_g_cm3": 0.042, "optical_permittivity": 0.041}, "standard_deviation_between_stacks_ev": 0.203, "with_the_glass_edges_from": {"r2scan": {"electron_barrier_ev": 0.884, "hole_barrier_ev": 0.806}, "hse06": {"electron_barrier_ev": 1.238, "hole_barrier_ev": 1.426}, "dielectric_dependent_pbe0_at_rest": {"electron_barrier_ev": 1.534, "hole_barrier_ev": 1.687}}, "partly_crystallised_but_counted_with_the_rest": {"stacks": "0 of 16", "cells_of_the_glass": "0 of 6"}, "estimate_for_four_sheets": {"how": "No such stack was calculated. Four free sheets' edges are placed by the potentials at their outermost sheet's atoms, in the monolayer's line-up. They are from a 6×6 k-mesh, which can widen the gap by about 0.1 eV.", "electron_barrier_ev": 1.462, "hole_barrier_ev": 2.011, "channel_gap_ev": 1.674}, "definitions": "The barrier for holes is the channel's valence edge less the insulator's, and that for electrons is the insulator's conduction edge less the channel's. By our own rule, the glass's valence edge passes over one filled level for every 20 anions, which in oxides usually puts it 0.2 to 0.7 eV under the highest, and with nitrogen can put it further. Its conduction edge passes over up to as many empty levels that are spread over fewer than ten atoms.", "run_times": ["r²SCAN and HSE06 on the channel in our DFT code, 2 runs (3 to 12 atoms): 22 to 28 s each on 16 vCPUs (AMD EPYC, Intel Xeon).", "melt, quench and vibrations of the glass with PET-MAD, 6 runs (102 atoms): 2,022 to 2,582 s each on 4 vCPUs (AMD EPYC).", "r²SCAN relaxation of the glass in our DFT code, 6 runs (102 atoms): 144 to 319 s each on 16 vCPUs (AMD EPYC, Intel Xeon).", "levels of the glass in our DFT code, once with HSE06 and twice with dielectric-dependent PBE0, 6 runs (102 atoms): 202 to 369 s each on 16 vCPUs (AMD EPYC).", "melt and quench of the film with PET-MAD, 16 runs (125 atoms): 2,022 to 3,255 s each on 4 vCPUs (AMD EPYC).", "relaxation of the sheet on the film with PET-MAD and D3, 16 runs (161 atoms): 455 to 691 s each on 4 vCPUs (AMD EPYC).", "r²SCAN+rVV10 relaxation of the stack in our DFT code, 16 runs (161 atoms): 67 to 342 s each on 16 vCPUs (AMD EPYC, Intel Xeon)."]}